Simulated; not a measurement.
{"case": "Sn in place of Ge or Si at the interface of PtSi(110) on Si₀.₅Ge₀.₅(111)", "method": "The results below are calculated by density functional theory, and not measured. Each follows the name of its functional. The learned potential PET-MAD relaxed 364 starting structures. From its lowest, r²SCAN in our DFT code (PAW, 500 eV, Gaussian smearing of 0.1 eV) relaxed 23 to 0.02 eV/Å on a shifted 3×2 k-mesh, and gave the listed sites' values on 6×4. The slab has a dipole correction. Its two ends are held, at the distance that PET-MAD's relaxation or else the clean cell gave, unless r²SCAN's stress across it was over 0.3 GPa and so reset that. HSE06, also in our DFT code, ran on the whole cell at r²SCAN's structures. Its value is its difference from r²SCAN on 3×2, added to r²SCAN's. Taking that on 2×1 instead moves the energies and shifts that are given by up to 0.02 eV. For 5 of HSE06's sites our DFT code warned that a state with a gap or unpaired electrons might lie lower, which wasn't pursued. Band edges are the bulk crystal's in the same functional, placed in the cell by the potential at its atoms. For the lower density, only each region's lowest site, and any undistorted rival of a distorted one, were relaxed again by r²SCAN in a wider cell, with spin where they had it and values on 3×3. The meshes leave a change of under about 0.03 eV between the densities unresolved. A site has spin only where a moment is given. Nothing has spin–orbit coupling.", "check_against_measurements": "This method failed its check against measurements: r²SCAN missed 14 segregation and partition energies at silicides and germanides by 0.46 eV (root mean square), against 0.28 eV for guessing zero, though nearly all of those rest on one study each and about half weren't at equilibrium. Its shifts at the lowest site missed 22 measured changes in the effective barrier, mostly at unknown densities of dopant, by 0.26 eV, against 0.29 eV for guessing no change, and had the right sign for only 11 of the 15 that were 0.1 eV or more. No measurement tested the segregation energy from the semiconductor's interior, which site is lowest, the barriers themselves, or any value in HSE06 or at the lower density.", "numerical_checks": "In 24 cases at contacts, r²SCAN single points in VASP came within 0.08 eV of our DFT code's for one segregation energy each and any shift, and a finer k-mesh moved those by up to 0.04 eV. A longer search found no lower site for that energy but for a form of Se in Si that only a dense sheet can take. A slab thinner by a fifth moved four dopants' energies at one contact by up to 0.07 eV from the semiconductor's interior and 0.13 eV from the metal's.", "limits": "This is one ordered interface at 0 K, with one dopant atom in each cell. It has no steps, dislocations, vacancies, clusters or second phases, which can dominate a real sample, and nothing tests whether so much of the dopant would dissolve.", "interface": "Calculated figures here are r²SCAN's, unless another method is named. PtSi (MnP type, space group Pnma, with a = 5.61, b = 3.61 and c = 5.95 Å before straining) is laid with its (110) face on Si₀.₅Ge₀.₅(111), and its [0 0 1] direction along the semiconductor's [0 1 −1]. The semiconductor has r²SCAN's own lattice, and the contact is strained to fit it, by −1.0% along that direction and +1.8% across it. This orientation was picked because it fits a small cell, and needn't be the one in which a real film grows. The SiGe is an ordered stand-in for the random alloy, in which every atom has two Si and two Ge neighbours. The Si₀.₅Ge₀.₅ ends in a plane of 3 Ge and 3 Si. The next plane has 3 Si, and the one over it 2 Pt and 1 Si. At the interface, 3 Si lie off the contact's own sites, and are counted with it. The bonds from the semiconductor to the contact, up to 1.2 times the sum of the covalent radii, are 2 Ge–Si of 2.42 to 2.43 Å, 2 Si–Si of 2.32 to 2.33 Å, 1 Si–Pt of 2.40 Å and 1 Ge–Pt of 2.54 Å. The slab has 30 Å of the semiconductor under 16 Å of the contact. The contact's far face is held on the strained crystal's sites, and is bare. Hydrogen closes every bond of the semiconductor's far face. In r²SCAN the Fermi level lies in or close to the valence band, so carriers bend the bands, by 0.10 eV between a depth of 8 Å and where the barrier is read. The learned potential PET-MAD searched over where each crystal ends and how the two lie, with single atoms of Pt and Si added or removed, and r²SCAN relaxed 10 of its lowest structures. The lowest of those was taken. Short anneals with that potential then found no lower arrangement of the same atoms. The search may have missed a lower structure, and kept only abrupt ones, so any mixing or further reaction of the two crystals is left out. The structure wasn't compared with a measured one.", "definitions": "The segregation energy is that of the cell with Sn on the lowest site found at the interface, less that with it on the lowest found in one side's interior, both in place of Ge or Si. It is negative where the dopant prefers the interface, which reaches from about 4.7 Å under the boundary to 3.7 Å over it. The boundary is the height at which Si₀.₅Ge₀.₅, below, meets PtSi. The energies in sites count from that lowest site at the interface. Every cell is neutral and has one dopant, so in an interior too the dopants form a sheet. Its carriers can pass to the other side, 1 to 2 nm away, so that reference isn't a bulk crystal's at a set Fermi level. The shift is the doped cell's barrier for electrons less the clean cell's, from the electrostatic potential at the deep atoms of each side, so that it includes any band bending in the first 1 to 2 nm. The barrier for holes changes by as much the other way. A barrier lies between the Fermi level and a band edge of bulk Si₀.₅Ge₀.₅, and is negative where the Fermi level is in that band. Sn was also tried in place of Pt or as an interstitial, with DFT only where the potential put that near the lowest. Sites that replace different atoms are compared at the chemical potentials that the crystals Si, Ge and PtSi set.", "warnings": ["Some of these results are doubtful; see the notes after them."], "dopant_density_in_1e14_per_cm2": 1.25, "segregation_energy_eV": {"from the interior of Si₀.₅Ge₀.₅": {"r2SCAN": -0.4, "HSE06": -0.39}, "from the interior of PtSi": {"r2SCAN": -0.76, "HSE06": -0.7}}, "electron_barrier_shift_eV": {"r2SCAN": 0.0, "HSE06": -0.01}, "lowest_site_at_the_interface": {"relaxed_in": "r2SCAN", "place": "the third atomic layer of PtSi", "sort": "in place of Si", "height_over_the_boundary_A": 2.0, "neighbours": "5 Pt at 2.58 to 2.86 Å", "replaces_atom": 139}, "partition_energy_eV": {"inside PtSi less inside Si₀.₅Ge₀.₅": {"r2SCAN": 0.36, "HSE06": 0.31}}, "barriers_eV": {"r2SCAN": {"clean": {"for electrons": 0.67, "for holes": -0.08}, "doped": {"for electrons": 0.67, "for holes": -0.08}}, "HSE06": {"clean": {"for electrons": 0.99, "for holes": -0.07}, "doped": {"for electrons": 0.98, "for holes": -0.06}}}, "at_a_lower_density_in_r2SCAN": {"dopant_density_in_1e14_per_cm2": 0.63, "segregation_energy_eV": {"from the interior of Si₀.₅Ge₀.₅": -0.45, "from the interior of PtSi": -0.83}, "electron_barrier_shift_eV": 0.0, "neighbours_at_the_interface": "5 Pt at 2.59 to 2.84 Å"}, "sites": [{"relaxed_in": "r2SCAN", "place": "the interior of Si₀.₅Ge₀.₅", "sort": "in place of Si", "height_over_the_boundary_A": -14.8, "neighbours": "2 Si at 2.55 Å and 2 Ge at 2.57 Å", "replaces_atom": 51, "counts_as_the_interface": false, "energy_eV": {"r2SCAN": 0.4, "HSE06": 0.39}}, {"relaxed_in": "r2SCAN", "place": "the interior of Si₀.₅Ge₀.₅", "sort": "in place of Ge", "height_over_the_boundary_A": -13.9, "neighbours": "2 Si at 2.54 Å and 2 Ge at 2.57 to 2.58 Å", "replaces_atom": 72, "counts_as_the_interface": false, "energy_eV": {"r2SCAN": 0.43}}, {"relaxed_in": "r2SCAN", "place": "the sixth atomic layer of Si₀.₅Ge₀.₅", "sort": "in place of Si", "height_over_the_boundary_A": -8.3, "neighbours": "2 Si at 2.55 to 2.56 Å and 2 Ge at 2.57 to 2.58 Å", "replaces_atom": 59, "counts_as_the_interface": false, "energy_eV": {"r2SCAN": 0.37}}, {"relaxed_in": "r2SCAN", "place": "the third atomic layer of Si₀.₅Ge₀.₅", "sort": "in place of Si", "height_over_the_boundary_A": -4.2, "neighbours": "2 Si at 2.57 to 2.60 Å and 2 Ge at 2.58 to 2.59 Å", "replaces_atom": 106, "counts_as_the_interface": true, "energy_eV": {"r2SCAN": 0.21, "HSE06": 0.21}, "electron_barrier_shift_eV": {"r2SCAN": -0.02, "HSE06": -0.02}}, {"relaxed_in": "r2SCAN", "place": "the first atomic layer of Si₀.₅Ge₀.₅", "sort": "in place of Ge", "height_over_the_boundary_A": -0.9, "neighbours": "2 Si at 2.55 to 2.56 Å, 1 Ge at 2.62 Å and 1 Pt at 2.68 Å", "replaces_atom": 124, "counts_as_the_interface": true, "energy_eV": {"r2SCAN": 0.16}, "electron_barrier_shift_eV": {"r2SCAN": -0.01}}, {"relaxed_in": "r2SCAN", "place": "the first atomic layer of Si₀.₅Ge₀.₅", "sort": "in place of Si", "height_over_the_boundary_A": -0.9, "neighbours": "1 Si at 2.58 Å, 2 Ge at 2.60 to 2.62 Å and 1 Pt at 2.64 Å", "replaces_atom": 110, "counts_as_the_interface": true, "energy_eV": {"r2SCAN": 0.12}, "electron_barrier_shift_eV": {"r2SCAN": -0.01}}, {"relaxed_in": "r2SCAN", "place": "the second atomic layer of PtSi", "sort": "in place of Si", "height_over_the_boundary_A": 1.1, "neighbours": "1 Ge at 2.59 Å, 2 Si at 2.61 to 2.74 Å and 2 Pt at 2.72 to 2.88 Å", "replaces_atom": 129, "counts_as_the_interface": true, "energy_eV": {"r2SCAN": 0.1, "HSE06": 0.08}, "electron_barrier_shift_eV": {"r2SCAN": 0.0, "HSE06": -0.01}}, {"relaxed_in": "r2SCAN", "place": "the third atomic layer of PtSi", "sort": "in place of Si", "height_over_the_boundary_A": 2.0, "neighbours": "5 Pt at 2.58 to 2.86 Å", "replaces_atom": 139, "counts_as_the_interface": true, "energy_eV": {"r2SCAN": 0.0, "HSE06": 0.0}, "electron_barrier_shift_eV": {"r2SCAN": 0.0, "HSE06": -0.01}}, {"relaxed_in": "r2SCAN", "place": "the interior of PtSi", "sort": "in place of Si", "height_over_the_boundary_A": 8.0, "neighbours": "6 Pt at 2.62 to 2.77 Å", "replaces_atom": 188, "counts_as_the_interface": false, "energy_eV": {"r2SCAN": 0.76, "HSE06": 0.7}}, {"relaxed_in": "r2SCAN", "place": "the interior of PtSi", "sort": "in place of Si", "height_over_the_boundary_A": 9.9, "neighbours": "6 Pt at 2.60 to 2.79 Å", "replaces_atom": 194, "counts_as_the_interface": false, "energy_eV": {"r2SCAN": 0.77}}], "change_in_an_electrons_potential_energy": {"about": "In r²SCAN, with the dopant on that lowest site: the median over the other atoms in slices of 4 Å, against the deep atoms of Si₀.₅Ge₀.₅.", "height_over_the_boundary_A": [-30, -26, -22, -18, -14, -10, -6, -2, 2, 6, 10, 14, 16], "eV": [0.0, 0.0, 0.0, 0.0, 0.0, 0.0, -0.01, -0.02, 0.04, 0.01, 0.0, 0.0, 0.0]}, "structures": {"about": "Cartesian positions in Å, both relaxed in r²SCAN. The doped one has the lowest site at the interface, and began from PET-MAD's relaxed structure. Atoms count from 1.", "cell": [[0.0, 6.7959, 0.0], [-11.7709, 0.0, 0.0], [0.0, 0.0, 61.7475]], "boundary_z": 38.76, "held_atoms": [1, 2, 3, 4, 13, 14, 15, 16, 25, 26, 27, 28, 37, 38, 39, 40, 41, 42, 176, 177, 178, 179, 180, 181, 182, 206, 207, 208, 209, 210, 211, 212], "clean": ["Si -7.854 4.576 8.062", "Ge -5.893 3.409 8.769", "Ge -5.893 1.084 8.037", "Si -7.854 6.786 8.863", "Si -7.854 0.024 11.219", "Ge -5.892 5.671 11.993", "Ge -5.892 3.356 11.210", "Si -7.854 2.242 12.037", "Si -7.854 2.278 14.404", "Ge -5.892 1.140 15.196", "Ge -5.892 5.618 14.432", "Si -7.854 4.494 15.240", "Si -3.931 4.576 8.062", "Ge -1.969 3.409 8.769", "Ge -1.969 1.083 8.037", "Si -3.931 6.786 8.863", "Si -3.931 0.023 11.219", "Ge -1.969 5.671 11.993", "Ge -1.969 3.355 11.210", "Si -3.930 2.242 12.037", "Si -3.930 2.278 14.404", "Ge -1.968 1.140 15.195", "Ge -1.968 5.618 14.432", "Si -3.930 4.493 15.240", "Si -0.007 4.576 8.062", "Ge -9.816 3.409 8.769", "Ge -9.816 1.084 8.037", "Si -0.007 6.786 8.863", "Si -0.007 0.023 11.219", "Ge -9.816 5.671 11.993", "Ge -9.816 3.356 11.210", "Si -0.007 2.242 12.037", "Si -0.007 2.278 14.404", "Ge -9.816 1.140 15.196", "Ge -9.816 5.619 14.432", "Si -0.007 4.494 15.240", "H -7.854 4.641 6.569", "H -5.893 1.019 6.500", "H -3.931 4.641 6.569", "H -1.969 1.018 6.500", "H -0.007 4.641 6.569", "H -9.816 1.019 6.500", "Si -7.854 4.532 17.609", "Ge -5.892 3.398 18.405", "Ge -5.892 1.085 17.635", "Si -7.854 6.752 18.439", "Si -7.854 -0.005 20.809", "Ge -5.891 5.659 21.606", "Ge -5.892 3.343 20.844", "Si -7.854 2.213 21.645", "Si -7.854 2.254 24.016", "Ge -5.893 1.121 24.814", "Ge -5.891 5.604 24.044", "Si -7.854 4.477 24.842", "Si -7.853 4.523 27.211", "Ge -5.899 3.386 28.009", "Ge -5.894 1.068 27.252", "Si -7.849 6.736 28.068", "Si -7.845 -0.014 30.446", "Ge -5.898 5.631 31.263", "Ge -5.906 3.335 30.444", "Si -7.850 2.208 31.285", "Si -3.930 4.532 17.609", "Ge -1.968 3.398 18.405", "Ge -1.968 1.084 17.634", "Si -3.930 6.751 18.438", "Si -3.929 -0.006 20.808", "Ge -1.968 5.657 21.607", "Ge -1.968 3.342 20.843", "Si -3.930 2.211 21.644", "Si -3.929 2.250 24.014", "Ge -1.968 1.116 24.816", "Ge -1.967 5.600 24.045", "Si -3.930 4.470 24.843", "Si -3.931 4.507 27.212", "Ge -1.967 3.374 28.006", "Ge -1.969 1.056 27.255", "Si -3.938 6.723 28.051", "Si -3.944 6.757 30.421", "Ge -1.980 5.621 31.206", "Ge -1.966 3.311 30.440", "Si -3.949 2.193 31.212", "Si -0.006 4.532 17.608", "Ge -9.816 3.399 18.405", "Ge -9.816 1.085 17.635", "Si -0.007 6.751 18.438", "Si -0.007 -0.006 20.808", "Ge -9.816 5.660 21.607", "Ge -9.816 3.343 20.844", "Si -0.006 2.211 21.646", "Si -0.006 2.249 24.017", "Ge -9.814 1.121 24.821", "Ge -9.816 5.605 24.045", "Si -0.004 4.470 24.844", "Si -0.003 4.507 27.214", "Ge -9.806 3.387 28.016", "Ge -9.813 1.067 27.263", "Si -0.004 6.722 28.055", "Si -0.003 6.757 30.427", "Ge -9.801 5.650 31.246", "Ge -9.798 3.339 30.454", "Si -11.755 2.190 31.221", "Si -7.850 2.257 33.671", "Ge -5.890 1.097 34.445", "Ge -5.905 5.563 33.723", "Si -7.873 4.464 34.576", "Si -7.914 4.539 36.992", "Ge -5.956 3.350 37.745", "Ge -5.921 1.030 36.895", "Si -7.843 6.758 37.891", "Si -3.959 2.225 33.565", "Ge -1.970 1.114 34.252", "Ge -1.990 5.553 33.642", "Si -3.939 4.395 34.492", "Si -3.932 4.398 36.889", "Ge -1.902 3.322 37.628", "Ge -1.961 1.072 36.637", "Si -3.877 6.669 37.469", "Si -11.741 2.234 33.576", "Ge -9.799 1.128 34.488", "Ge -9.799 5.607 33.693", "Si -0.001 4.449 34.399", "Si -0.008 4.486 36.742", "Ge -9.905 3.436 37.810", "Ge -9.781 1.110 36.959", "Si -0.038 6.722 37.483", "Pt -7.755 0.448 40.244", "Pt -10.556 3.574 40.267", "Si -6.250 2.445 39.964", "Si -9.883 1.358 40.743", "Si -0.754 0.326 39.660", "Pt -11.280 6.346 41.619", "Pt -8.204 2.859 41.761", "Pt -7.699 5.222 43.199", "Pt -10.613 1.952 43.205", "Si -7.028 1.000 42.718", "Si -9.966 6.095 43.669", "Si -0.170 3.830 42.171", "Si -9.011 5.330 40.990", "Si -8.962 3.426 44.146", "Si -1.027 2.683 39.804", "Si -4.226 1.508 40.842", "Si -3.055 6.623 39.643", "Pt -5.420 6.186 41.921", "Pt -2.454 2.870 41.784", "Pt -1.792 5.309 43.193", "Pt -4.739 1.972 43.246", "Si -1.153 0.999 42.650", "Si -4.054 6.104 43.799", "Si -5.930 3.814 42.037", "Si -3.398 5.009 41.252", "Si -3.075 3.454 44.205", "Pt -11.274 4.296 44.752", "Pt -8.361 0.800 44.724", "Pt -7.684 3.235 46.229", "Pt -10.638 6.717 46.215", "Si -7.031 5.805 45.659", "Si -9.972 4.111 46.779", "Si -0.159 1.723 45.207", "Pt -11.282 2.304 47.784", "Pt -8.352 5.669 47.686", "Pt -7.688 1.251 49.242", "Pt -10.631 4.773 49.236", "Si -7.029 3.868 48.692", "Si -9.972 2.131 49.801", "Si -0.178 6.551 48.251", "Si -9.008 1.433 47.203", "Pt -11.297 0.341 50.817", "Pt -8.349 3.678 50.706", "Pt -7.732 6.082 52.184", "Pt -10.649 2.753 52.195", "Si -7.046 1.884 51.743", "Si -10.035 0.145 52.968", "Si -0.156 4.613 51.324", "Si -9.042 6.282 50.208", "Pt -11.305 5.133 53.736", "Pt -8.362 1.652 53.694", "Pt -7.699 4.046 55.206", "Pt -10.642 0.730 55.248", "Si -7.050 6.643 54.684", "Si -0.183 2.535 54.258", "Si -9.011 4.249 53.172", "Pt -5.366 4.285 44.810", "Pt -2.452 0.822 44.763", "Pt -1.763 3.233 46.230", "Pt -4.768 6.756 46.216", "Si -1.122 5.810 45.688", "Si -4.068 4.094 46.810", "Si -6.085 1.747 45.236", "Pt -5.401 2.305 47.809", "Pt -2.479 5.678 47.696", "Pt -1.798 1.253 49.238", "Pt -4.749 4.767 49.237", "Si -1.133 3.873 48.690", "Si -4.081 2.125 49.811", "Si -6.065 6.549 48.261", "Si -3.110 1.440 47.202", "Pt -5.411 0.345 50.816", "Pt -2.456 3.672 50.703", "Pt -1.849 6.078 52.180", "Pt -4.766 2.759 52.197", "Si -1.157 1.880 51.747", "Si -4.148 0.144 52.966", "Si -6.045 4.616 51.324", "Si -3.156 6.281 50.203", "Pt -5.419 5.133 53.736", "Pt -2.477 1.652 53.694", "Pt -1.814 4.046 55.206", "Pt -4.756 0.730 55.248", "Si -1.165 6.643 54.684", "Si -6.068 2.535 54.258", "Si -3.125 4.249 53.172"], "doped": ["Si -7.854 4.576 7.993", "Ge -5.893 3.409 8.700", "Ge -5.892 1.084 7.968", "Si -7.854 6.786 8.794", "Si -7.852 0.028 11.150", "Ge -5.890 5.676 11.924", "Ge -5.890 3.361 11.141", "Si -7.851 2.248 11.967", "Si -7.849 2.287 14.334", "Ge -5.887 1.150 15.125", "Ge -5.887 5.628 14.362", "Si -7.849 4.504 15.169", "Si -3.931 4.576 7.993", "Ge -1.969 3.409 8.699", "Ge -1.969 1.083 7.968", "Si -3.931 6.786 8.794", "Si -3.928 0.028 11.150", "Ge -1.966 5.676 11.923", "Ge -1.966 3.361 11.140", "Si -3.928 2.248 11.967", "Si -3.926 2.287 14.333", "Ge -1.963 1.150 15.124", "Ge -1.964 5.628 14.361", "Si -3.925 4.504 15.169", "Si -0.007 4.576 7.993", "Ge -9.816 3.409 8.700", "Ge -9.816 1.084 7.968", "Si -0.007 6.786 8.793", "Si -0.005 0.028 11.149", "Ge -9.813 5.676 11.923", "Ge -9.813 3.361 11.141", "Si -0.004 2.248 11.967", "Si -0.002 2.287 14.333", "Ge -9.811 1.150 15.125", "Ge -9.811 5.628 14.362", "Si -0.002 4.504 15.169", "H -7.854 4.641 6.499", "H -5.893 1.019 6.431", "H -3.931 4.641 6.499", "H -1.969 1.018 6.431", "H -0.007 4.641 6.499", "H -9.816 1.019 6.431", "Si -7.847 4.547 17.538", "Ge -5.885 3.413 18.333", "Ge -5.884 1.099 17.564", "Si -7.846 6.767 18.367", "Si -7.844 0.015 20.736", "Ge -5.882 5.679 21.533", "Ge -5.882 3.362 20.772", "Si -7.844 2.233 21.573", "Si -7.843 2.278 23.943", "Ge -5.881 1.146 24.741", "Ge -5.879 5.628 23.971", "Si -7.841 4.502 24.770", "Si -7.839 4.551 27.138", "Ge -5.885 3.415 27.936", "Ge -5.880 1.097 27.179", "Si -7.835 6.765 27.996", "Si -7.831 0.019 30.375", "Ge -5.882 5.665 31.189", "Ge -5.889 3.368 30.372", "Si -7.834 2.243 31.215", "Si -3.923 4.546 17.537", "Ge -1.961 3.413 18.333", "Ge -1.961 1.099 17.563", "Si -3.922 6.766 18.366", "Si -3.920 0.013 20.736", "Ge -1.958 5.677 21.534", "Ge -1.958 3.361 20.771", "Si -3.920 2.231 21.571", "Si -3.918 2.273 23.941", "Ge -1.956 1.140 24.742", "Ge -1.955 5.623 23.972", "Si -3.918 4.494 24.769", "Si -3.918 4.536 27.138", "Ge -1.951 3.403 27.929", "Ge -1.955 1.084 27.181", "Si -3.924 6.751 27.976", "Si -3.928 6.790 30.345", "Ge -1.962 5.656 31.127", "Ge -1.947 3.345 30.361", "Si -3.927 2.227 31.132", "Si 0.000 4.546 17.537", "Ge -9.808 3.414 18.334", "Ge -9.808 1.099 17.564", "Si 0.001 6.767 18.366", "Si 0.003 0.013 20.736", "Ge -9.806 5.679 21.534", "Ge -9.806 3.363 20.772", "Si 0.004 2.231 21.573", "Si 0.006 2.273 23.944", "Ge -9.802 1.145 24.747", "Ge -9.804 5.629 23.971", "Si 0.008 4.494 24.771", "Si 0.012 4.536 27.139", "Ge -9.792 3.416 27.942", "Ge -9.798 1.095 27.188", "Si 0.011 6.751 27.981", "Si 0.015 6.791 30.351", "Ge -9.787 5.680 31.173", "Ge -9.782 3.370 30.380", "Si -11.739 2.224 31.147", "Si -7.832 2.295 33.602", "Ge -5.862 1.142 34.358", "Ge -5.888 5.603 33.648", "Si -7.855 4.504 34.510", "Si -7.896 4.591 36.929", "Ge -5.916 3.416 37.670", "Ge -5.869 1.098 36.801", "Si -7.792 6.844 37.777", "Si -3.931 2.264 33.483", "Ge -1.950 1.148 34.186", "Ge -1.970 5.592 33.560", "Si -3.917 4.437 34.405", "Si -3.907 4.446 36.795", "Ge -1.900 3.354 37.567", "Ge -1.934 1.108 36.574", "Si -3.850 6.707 37.403", "Si -11.726 2.271 33.503", "Ge -9.785 1.159 34.407", "Ge -9.784 5.637 33.621", "Si 0.010 4.484 34.332", "Si -0.004 4.522 36.678", "Ge -9.903 3.459 37.720", "Ge -9.771 1.139 36.875", "Si -0.025 6.751 37.440", "Pt -7.679 0.684 40.089", "Pt -10.658 3.442 40.152", "Si -6.154 2.554 39.909", "Si -9.882 1.339 40.753", "Si -0.766 0.290 39.628", "Pt -11.328 6.375 41.630", "Pt -8.224 2.822 41.825", "Pt -7.659 5.193 43.295", "Pt -10.652 1.962 43.206", "Si -7.028 0.965 42.704", "Si -9.961 6.073 43.653", "Si -0.162 3.850 42.119", "Sn -8.889 5.287 40.718", "Si -8.974 3.401 44.158", "Si -1.111 2.635 39.753", "Si -4.208 1.491 40.820", "Si -3.067 6.603 39.593", "Pt -5.412 6.182 41.945", "Pt -2.467 2.878 41.760", "Pt -1.797 5.291 43.187", "Pt -4.749 1.980 43.220", "Si -1.174 1.019 42.649", "Si -4.053 6.068 43.816", "Si -5.945 3.811 42.026", "Si -3.407 5.014 41.229", "Si -3.070 3.436 44.202", "Pt -11.275 4.284 44.756", "Pt -8.371 0.801 44.714", "Pt -7.683 3.212 46.245", "Pt -10.644 6.708 46.198", "Si -7.030 5.798 45.670", "Si -9.974 4.097 46.781", "Si -0.171 1.711 45.205", "Pt -11.282 2.290 47.791", "Pt -8.358 5.662 47.683", "Pt -7.689 1.238 49.252", "Pt -10.635 4.769 49.232", "Si -7.030 3.859 48.690", "Si -9.972 2.121 49.805", "Si -0.177 6.545 48.242", "Si -9.012 1.414 47.204", "Pt -11.296 0.335 50.827", "Pt -8.351 3.676 50.703", "Pt -7.732 6.078 52.185", "Pt -10.650 2.755 52.196", "Si -7.046 1.882 51.742", "Si -10.033 0.143 52.971", "Si -0.157 4.611 51.322", "Si -9.047 6.273 50.211", "Pt -11.305 5.133 53.736", "Pt -8.362 1.652 53.694", "Pt -7.699 4.046 55.206", "Pt -10.642 0.730 55.248", "Si -7.050 6.643 54.684", "Si -0.183 2.535 54.258", "Si -9.011 4.249 53.172", "Pt -5.349 4.249 44.850", "Pt -2.466 0.815 44.748", "Pt -1.760 3.219 46.237", "Pt -4.776 6.753 46.201", "Si -1.128 5.802 45.675", "Si -4.055 4.070 46.833", "Si -6.090 1.736 45.215", "Pt -5.398 2.286 47.827", "Pt -2.481 5.679 47.688", "Pt -1.795 1.241 49.244", "Pt -4.751 4.769 49.232", "Si -1.133 3.869 48.687", "Si -4.078 2.113 49.819", "Si -6.068 6.545 48.255", "Si -3.112 1.426 47.203", "Pt -5.409 0.335 50.829", "Pt -2.458 3.669 50.700", "Pt -1.849 6.075 52.181", "Pt -4.767 2.759 52.196", "Si -1.157 1.879 51.747", "Si -4.144 0.141 52.971", "Si -6.047 4.612 51.321", "Si -3.156 6.274 50.205", "Pt -5.419 5.133 53.736", "Pt -2.477 1.652 53.694", "Pt -1.814 4.046 55.206", "Pt -4.756 0.730 55.248", "Si -1.165 6.643 54.684", "Si -6.068 2.535 54.258", "Si -3.125 4.249 53.172"]}, "notes_on_the_results": {"warnings": ["In r²SCAN the Fermi level of the clean and doped cells lies at or past a band edge of Si₀.₅Ge₀.₅. Carriers then limit the shift, which depends on the method's gap and the slab's thickness.", "In HSE06 the Fermi level of the clean and doped cells lies at or past a band edge of Si₀.₅Ge₀.₅. Carriers then limit the shift, which depends on the method's gap and the slab's thickness."]}, "run_times": ["r²SCAN relaxation in our DFT code, 24 runs (212 to 213 atoms): 438 to 760 s each on 16 vCPUs (AMD EPYC).", "search of the dopant's sites with the learned potential PET-MAD (212 atoms): 966 s on 16 vCPUs (Intel Xeon).", "r²SCAN single point in our DFT code, 19 runs (2 to 212 atoms): 5 to 644 s each on 16 vCPUs (AMD EPYC).", "r²SCAN single point in our DFT code, 11 runs (212 atoms): 329 to 542 s each on 32 vCPUs (AMD EPYC).", "HSE06 single point in our DFT code, 6 runs (212 atoms): 345 to 753 s each on 60 vCPUs (Intel Xeon).", "HSE06 single point in our DFT code, 6 runs (212 atoms): 141 to 194 s each on 32 vCPUs (AMD EPYC).", "r²SCAN relaxation in our DFT code, 2 runs (424 atoms): 527 to 1,219 s each on 32 vCPUs (AMD EPYC).", "run in our DFT code that needed a larger machine, 2 runs (424 atoms): 1,059 to 1,174 s each on 32 vCPUs (AMD EPYC).", "r²SCAN relaxation in our DFT code, 2 runs (424 atoms): 936 to 1,220 s each on 60 vCPUs (Intel Xeon).", "r²SCAN single point in our DFT code, 4 runs (424 atoms): 284 to 1,023 s each on 60 vCPUs (AMD EPYC, Intel Xeon).", "r²SCAN band edges of a bulk crystal in our DFT code, 2 runs (4 atoms): 8 to 9 s each on 16 vCPUs (AMD EPYC).", "HSE06 band edges of a bulk crystal in our DFT code (4 atoms): 20 s on 16 vCPUs (AMD EPYC)."]}